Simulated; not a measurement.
{"formula": "Ag13(AsO4)3I4", "space_group": "P2_1/m", "property": "relaxed structure and formation energy", "method": {"name": "r²SCAN", "program": "dft", "known_error": "On oxides and halides in our tests, it missed measured formation enthalpies by 0.07 eV per atom and volumes by 1% on average. Its competing phases and elements may have used any of our builds. Put on one zero, their energies agreed within 0.13 meV per atom in nine of ten, but about one magnetic run in fifty ended in another state."}, "notes": ["The values with spin–orbit coupling rest on a further run, with no atom moved. All the others leave it out.", "The hull is built from a list of measured and predicted phases of these elements, in the same method. Most of those were relaxed by a learned potential and then loosely by DFT, which in a few left the potential's cell as it was.", "In our tests the cohesive energies of 22 transition metals missed by 0.4 eV per atom on average, and a compound carries its elements' errors in proportion.", "A label such as Ag1 counts that element's sites, in the structure's order.", "Our list of phases has no other structure of this formula, so none was compared.", "r²SCAN puts Cu's and Ag's filled d levels too high, so such a compound's gap is typically 0.8 to 1.5 eV too narrow, and can close."], "structure": {"cell": {"a": 9.506, "b": 7.041, "c": 17.584, "beta": 90.43}, "sites": [["Ag", "2e", 0.0339, 0.25, 0.1132], ["Ag", "2e", 0.2804, 0.25, 0.8384], ["Ag", "2e", 0.943, 0.25, 0.4018], ["Ag", "4f", 0.0271, 0.5435, 0.7484], ["Ag", "4f", 0.2339, 0.029, 0.9774], ["Ag", "4f", 0.281, -0.0132, 0.4513], ["Ag", "4f", 0.3565, 0.0463, 0.6562], ["Ag", "4f", 0.3829, 0.5318, 0.1708], ["As", "2e", 0.0683, 0.25, 0.5725], ["As", "2e", 0.6844, 0.25, 0.1765], ["As", "2e", 0.9345, 0.25, 0.8962], ["O", "2e", 0.0327, 0.25, 0.8151], ["O", "2e", 0.0406, 0.25, 0.974], ["O", "2e", 0.1505, 0.25, 0.4864], ["O", "2e", 0.5094, 0.25, 0.1614], ["O", "2e", 0.7795, 0.25, 0.0943], ["O", "2e", 0.8936, 0.25, 0.5566], ["O", "4f", 0.1214, 0.0558, 0.6229], ["O", "4f", 0.1664, 0.5497, 0.103], ["O", "4f", 0.2675, 0.5514, 0.7741], ["I", "2e", 0.2108, 0.25, 0.2793], ["I", "2e", 0.4836, 0.25, 0.9525], ["I", "2e", 0.5425, 0.25, 0.4433], ["I", "2e", 0.6026, 0.25, 0.6866]], "relaxed_in": "r²SCAN", "before_relaxation": {"source": "a calculated one from the Materials Project", "space_group": "P2_1/m", "cell": {"a": 9.445, "b": 7.14, "c": 18.111, "beta": 90.45}, "sites": [["Ag", "2e", 0.048, 0.25, 0.1195], ["Ag", "2e", 0.2946, 0.25, 0.8339], ["Ag", "2e", 0.9127, 0.25, 0.41], ["Ag", "4f", 0.0241, 0.5389, 0.7443], ["Ag", "4f", 0.2313, 0.0145, 0.9765], ["Ag", "4f", 0.2733, 0.0038, 0.4315], ["Ag", "4f", 0.3714, 0.0124, 0.6536], ["Ag", "4f", 0.3936, 0.5406, 0.1663], ["As", "2e", 0.0694, 0.25, 0.5728], ["As", "2e", 0.6869, 0.25, 0.1783], ["As", "2e", 0.938, 0.25, 0.8944], ["O", "2e", 0.0353, 0.25, 0.8131], ["O", "2e", 0.0475, 0.25, 0.9713], ["O", "2e", 0.141, 0.25, 0.4849], ["O", "2e", 0.5089, 0.25, 0.1571], ["O", "2e", 0.7919, 0.25, 0.0996], ["O", "2e", 0.8868, 0.25, 0.5624], ["O", "4f", 0.127, 0.0556, 0.6223], ["O", "4f", 0.168, 0.5496, 0.1034], ["O", "4f", 0.2707, 0.55, 0.7711], ["I", "2e", 0.2136, 0.25, 0.2812], ["I", "2e", 0.4728, 0.25, 0.9574], ["I", "2e", 0.5382, 0.25, 0.4532], ["I", "2e", 0.5991, 0.25, 0.6936]]}}, "values": {"formation_energy_eV_per_atom": -0.638, "energy_above_hull_meV_per_atom": 8, "cohesive_energy_eV_per_atom": 3.3, "band_gap_eV": 0.81, "gap_is_direct": false, "least_direct_gap_eV": 1.0, "density_g_per_cm3": 6.57, "volume_Å3_per_atom": 18.39, "magnetic_order": "none", "formation_energy_with_spin_orbit_eV_per_atom": -0.633, "band_gap_with_spin_orbit_eV": 0.79, "least_direct_gap_with_spin_orbit_eV": 0.94, "dimensions_of_bonding": 3, "is_polar": false, "nearest_neighbours_Å": {"As–O": 1.68, "Ag–O": 2.28, "Ag–I": 2.73}, "neighbours": {"Ag1": "4 O (1 at 2.44, 1 at 2.45 and 2 at 2.46 Å), 2 Ag at 2.90 Å and 1 I at 3.36 Å", "Ag2": "3 O (1 at 2.39 and 2 at 2.41 Å), 1 I at 2.78 Å and 2 Ag at 2.93 Å [AgO₃I, with angles of 83, 112, 124 and 144°]", "Ag3": "4 O (2 at 2.28, 1 at 2.46 and 1 at 2.77 Å), 2 Ag at 3.03 Å and 1 I at 3.35 Å [1 more I at 3.88 Å]", "Ag4": "3 O (1 at 2.33, 1 at 2.38 and 1 at 2.49 Å), 1 I at 2.73 Å and 3 Ag (1 at 2.90, 1 at 2.91 and 1 at 3.03 Å) [AgO₃I, with angles of 80 to 146°]", "Ag5": "3 O (1 at 2.34, 1 at 2.37 and 1 at 2.41 Å), 2 I at 2.87 and 3.54 Å and 3 Ag (1 at 2.93, 1 at 3.11 and 1 at 3.44 Å) [2 more O at 3.38 to 3.63 Å]", "Ag6": "2 O at 2.32 and 2.36 Å (102° apart), 4 I (3 at 3.00 to 3.15 and 1 at 3.61 Å) and 1 Ag at 3.33 Å [1 more O at 3.42 Å]", "Ag7": "2 O at 2.31 and 2.35 Å (83° apart), 2 I at 2.79 and 2.89 Å and 1 Ag at 2.87 Å [AgO₂I₂, with angles of 83 to 147°]", "Ag8": "2 O at 2.33 and 2.37 Å (117° apart), 3 I (1 at 2.94, 1 at 2.95 and 1 at 3.21 Å) and 1 Ag at 3.07 Å [AgO₂I₃ trigonal bipyramid]", "As1, As2 and As3": "4 O at 1.68 to 1.71 Å [AsO₄ tetrahedron, angles 107 to 113°]", "O1, O2, O3, O5, O7, O8 and O9": "1 As at 1.69 to 1.71 Å and 3 Ag at 2.28 to 2.49 Å", "O4": "1 As at 1.68 Å and 2 Ag at 2.33 Å", "O6": "1 As at 1.68 Å and 3 Ag (2 at 2.36 and 1 at 2.77 Å)", "I1": "8 Ag (2 at 2.73 and 6 at 3.21 to 3.61 Å, the nearest two 64° apart)", "I2": "7 Ag (5 at 2.78 to 2.95 and 2 at 3.54 Å)", "I3": "6 Ag (2 at 2.89, 2 at 3.00 and 2 at 3.10 Å)", "I4": "6 Ag (2 at 2.79, 2 at 2.94 and 2 at 3.15 Å)"}, "shortest_distances_of_other_pairs_Å": {"Ag–As": 3.22}, "lowest_mixture_of_other_formulas": [{"formula": "Ag4(AsO4)I", "space_group": "P2_1/m", "share_of_atoms": 0.938, "formation_energy_eV_per_atom": -0.669, "structure_is_by_analogy": true}, {"formula": "AgI", "space_group": "P6_3mc", "share_of_atoms": 0.062, "formation_energy_eV_per_atom": -0.311, "structure_is_from": "the Materials Project"}], "energy_above_that_mixture_meV_per_atom": 8}, "notes_on_the_results": {"notes": ["DFT reaches this structure both by itself and after a learned potential has taken the relaxation's first steps. No distortion of lower symmetry was looked for, except any that an order of spins or orbitals brings, so the crystal may be unstable against one.", "Through its 2 to 4 O and 1 to 4 I, each Ag shares faces with 0 to 2 Ag, edges with 2 to 5 Ag and 0 to 1 As, and corners with 7 to 12 Ag (Ag–I/O–Ag 56 to 157°) and 2 to 4 As. Through its 4 O, As1 shares an edge with 1 Ag, and corners with 10 Ag. Through its 4 O, As2 shares corners with 11 Ag. Through its 4 O, As3 shares corners with 12 Ag.", "The formation energy is relative to fcc Ag, black As (not its usual form), O₂ molecules and solid I₂.", "The relaxed crystal is itself among the listed phases, one from the Materials Project, and the Materials Project or the COD lists a sample in its space group.", "No lower state came from starting with parallel or opposed spins.", "The band gap is indirect, from the zone-boundary point k = (0.5, 0, 0) to Γ. The least direct gap lies at Γ. Here k is in the reciprocal axes of the conventional cell."]}, "run_times": {"relaxation_and_ground_state": ["The learned potential PET-MAD, first guess at the structure, which DFT may not use (64 atoms): 36 s on 4 vCPUs (AMD EPYC).", "r²SCAN single point, 8 runs (64 atoms): from 19 s (12 k-points, light settings) to 66 s (48 k-points) on 16 vCPUs (Intel Xeon), summing to 7.0 min.", "r²SCAN relaxation, 2 runs (64 atoms, 9 steps): 84 s (8 k-points) and 1.9 min (18 k-points) on 16 vCPUs (Intel Xeon).", "r²SCAN single point with band energies, 2 runs (64 atoms, 24 k-points): 73 s (bands at 21 k-points) and 2.1 min (bands at 49 k-points) on 16 vCPUs (Intel Xeon).", "r²SCAN+SOC single point with band energies (64 atoms, 12 k-points, bands at 14 k-points): 5.0 min on 16 vCPUs (Intel Xeon).", "Together these used 5.0 vCPU-hours."]}}